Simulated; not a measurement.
{"material": "amorphous Si₁O₁.₇₁N₀.₁₉ on GaN", "family": "amorphous insulators on GaN and silicon carbide", "design": {"channel": "GaN", "host": "Si", "guest": "Si", "share": 0.1, "nitrogen": 0.1}, "what": "one periodic stack of amorphous Si₁O₁.₇₁N₀.₁₉ and GaN(0001), with two interfaces", "formula": "Ga120H18N130O80Si43", "method": "Quenched from the melt with the learned potential PET-MAD, and partly relaxed in r²SCAN with the channel's inner planes held. The barriers use this stack's line-up, HSE06 edges for the channel, and dielectric-dependent PBE0 edges for the vibrating glass. The channel is two mirrored halves, whose backs are capped with hydrogen and face each other across a gap.", "check_against_measurements": {"summary": "Barriers for holes were compared with 18 photoemission values from three groups, mostly of simple oxides on GaN. A change of insulator within one group's values was 0.63 eV off, against 1.03 eV for predicting no change, but among the metal oxides alone it was hardly better than predicting no change. Barriers for electrons failed the same check (1.6 eV off, no better than no change), and oxynitrides, the interface's own dipole and the other properties are unchecked.", "properties": {"barrier for holes": {"bar": "missed, with an error in a change of 0.63 eV, where 0.5 was allowed and predicting no change gives 1.03", "least_change_taken_as_resolved": "0.65 eV"}}, "failed": {"barrier for electrons": "an error in a change of 1.63 eV, against a bar of 0.50 and 1.60 for predicting no change"}}, "known_limit": "Against 12 measured cases on GaN and SiC, ten of this method's conduction edges were within about 0.8 eV, as often high as low. MgO's was about 3 eV too low, and that of an oxide of Al and Ti 1.5 eV too high. So a change in the barrier for electrons between insulators was no better than predicting none.", "caveats": ["By our own rule, a cell is partly crystallised if its cations' strongest Bragg peak is over half a perfect crystal's. Glassy ones have 0.15 to 0.4 of it, and some lie between.", "The hybrid's gaps of these glasses can miss those of real films by about 2 eV either way. Silica's is 9.9 eV against a measured 8.9 (Afanas'ev and Stesmans, 2000), and MgO's barriers on GaN are 2.3 eV for holes and 0.1 for electrons, against a measured 1.2 and 2.8 (Supardan and colleagues, 2019)."], "against_photoemission": "This very pair wasn't compared. In the check's SiO₂ on GaN, the barrier for holes is within 0.1 eV of the median of 2 series of measurements (whose values span 1.2 eV). Nitrogen moves the valence edge, and this design may miss by another amount.", "quench_ps": 13.8, "partly_crystallised": false, "strongest_bragg_peak_of_the_cations": 0.296, "barriers_ev": {"electrons": 4.61, "holes": 0.782}, "r2scan_gap_at_one_k_point_ev": 0.433, "largest_force_left_ev_angstrom": 0.145, "structure_from_learned_potential": {"lattice_angstrom": [[9.567, 5.524, 0.0], [-9.567, 5.524, 0.0], [0.0, 0.0, 47.136]], "sites_fractional": [["Ga", 0.9969, 0.5009, 0.5958], ["Ga", 0.1718, 0.8363, 0.5935], ["Ga", 0.0106, 0.0041, 0.5957], ["Ga", 0.1701, 0.3388, 0.588], ["Ga", 0.3372, 0.6737, 0.5951], ["Ga", 0.3425, 0.1745, 0.5933], ["Ga", 0.507, 0.5075, 0.594], ["Ga", 0.667, 0.8343, 0.5933], ["Ga", 0.5071, 0.0034, 0.5933], ["Ga", 0.6703, 0.3374, 0.5978], ["Ga", 0.8378, 0.6702, 0.5992], ["Ga", 0.8358, 0.1613, 0.5979], ["N", 0.1653, 0.6661, 0.5817], ["N", 0.3375, 0.0056, 0.5806], ["N", 0.1745, 0.174, 0.5808], ["N", 0.3364, 0.5066, 0.5814], ["N", 0.5011, 0.8347, 0.5795], ["N", 0.5057, 0.3389, 0.5815], ["N", 0.6748, 0.6708, 0.5816], ["N", 0.8423, 0.0003, 0.5815], ["N", 0.6751, 0.1727, 0.5828], ["N", 0.8322, 0.5034, 0.5819], ["N", 0.0032, 0.8343, 0.5825], ["N", 0.9996, 0.3327, 0.5827], ["Ga", 0.166, 0.6661, 0.5402], ["Ga", 0.3339, 0.0004, 0.5395], ["Ga", 0.1672, 0.1658, 0.539], ["Ga", 0.3355, 0.5028, 0.5393], ["Ga", 0.5001, 0.8334, 0.5392], ["Ga", 0.5018, 0.3342, 0.5401], ["Ga", 0.6694, 0.6678, 0.5404], ["Ga", 0.8347, 0.0003, 0.5404], ["Ga", 0.6685, 0.1685, 0.5409], ["Ga", 0.8323, 0.5009, 0.541], ["Ga", 0.9989, 0.8321, 0.5407], ["Ga", 0.9974, 0.3329, 0.54], ["N", 0.0, 0.5, 0.5266], ["N", 0.1667, 0.8333, 0.5266], ["N", 0.0, 0.0, 0.5266], ["N", 0.1667, 0.3333, 0.5266], ["N", 0.3333, 0.6667, 0.5266], ["N", 0.3333, 0.1667, 0.5266], ["N", 0.5, 0.5, 0.5266], ["N", 0.6667, 0.8333, 0.5266], ["N", 0.5, 0.0, 0.5266], ["N", 0.6667, 0.3333, 0.5266], ["N", 0.8333, 0.6667, 0.5266], ["N", 0.8333, 0.1667, 0.5266], ["Ga", 0.0, 0.5, 0.4851], ["Ga", 0.1667, 0.8333, 0.4851], ["Ga", 0.0, 0.0, 0.4851], ["Ga", 0.1667, 0.3333, 0.4851], ["Ga", 0.3333, 0.6667, 0.4851], ["Ga", 0.3333, 0.1667, 0.4851], ["Ga", 0.5, 0.5, 0.4851], ["Ga", 0.6667, 0.8333, 0.4851], ["Ga", 0.5, 0.0, 0.4851], ["Ga", 0.6667, 0.3333, 0.4851], ["Ga", 0.8333, 0.6667, 0.4851], ["Ga", 0.8333, 0.1667, 0.4851], ["N", 0.1667, 0.6667, 0.4715], ["N", 0.3333, 1.0, 0.4715], ["N", 0.1667, 0.1667, 0.4715], ["N", 0.3333, 0.5, 0.4715], ["N", 0.5, 0.8333, 0.4715], ["N", 0.5, 0.3333, 0.4715], ["N", 0.6667, 0.6667, 0.4715], ["N", 0.8333, 1.0, 0.4715], ["N", 0.6667, 0.1667, 0.4715], ["N", 0.8333, 0.5, 0.4715], ["N", 0.0, 0.8333, 0.4715], ["N", 1.0, 0.3333, 0.4715], ["Ga", 0.1667, 0.6667, 0.43], ["Ga", 0.3333, 1.0, 0.43], ["Ga", 0.1667, 0.1667, 0.43], ["Ga", 0.3333, 0.5, 0.43], ["Ga", 0.5, 0.8333, 0.43], ["Ga", 0.5, 0.3333, 0.43], ["Ga", 0.6667, 0.6667, 0.43], ["Ga", 0.8333, 1.0, 0.43], ["Ga", 0.6667, 0.1667, 0.43], ["Ga", 0.8333, 0.5, 0.43], ["Ga", 0.0, 0.8333, 0.43], ["Ga", 1.0, 0.3333, 0.43], ["N", 0.0, 0.5, 0.4164], ["N", 0.1667, 0.8333, 0.4164], ["N", 0.0, 0.0, 0.4164], ["N", 0.1667, 0.3333, 0.4164], ["N", 0.3333, 0.6667, 0.4164], ["N", 0.3333, 0.1667, 0.4164], ["N", 0.5, 0.5, 0.4164], ["N", 0.6667, 0.8333, 0.4164], ["N", 0.5, 0.0, 0.4164], ["N", 0.6667, 0.3333, 0.4164], ["N", 0.8333, 0.6667, 0.4164], ["N", 0.8333, 0.1667, 0.4164], ["Ga", 0.0, 0.5, 0.3749], ["Ga", 0.1667, 0.8333, 0.3749], ["Ga", 0.0, 0.0, 0.3749], ["Ga", 0.1667, 0.3333, 0.3749], ["Ga", 0.3333, 0.6667, 0.3749], ["Ga", 0.3333, 0.1667, 0.3749], ["Ga", 0.5, 0.5, 0.3749], ["Ga", 0.6667, 0.8333, 0.3749], ["Ga", 0.5, 0.0, 0.3749], ["Ga", 0.6667, 0.3333, 0.3749], ["Ga", 0.8333, 0.6667, 0.3749], ["Ga", 0.8333, 0.1667, 0.3749], ["N", 0.1667, 0.6667, 0.3613], ["N", 0.3333, 1.0, 0.3613], ["N", 0.1667, 0.1667, 0.3613], ["N", 0.3333, 0.5, 0.3613], ["N", 0.5, 0.8333, 0.3613], ["N", 0.5, 0.3333, 0.3613], ["N", 0.6667, 0.6667, 0.3613], ["N", 0.8333, 1.0, 0.3613], ["N", 0.6667, 0.1667, 0.3613], ["N", 0.8333, 0.5, 0.3613], ["N", 0.0, 0.8333, 0.3613], ["N", 1.0, 0.3333, 0.3613], ["H", 0.3333, 1.0, 0.3396], ["H", 0.1667, 0.1667, 0.3396], ["H", 0.3333, 0.5, 0.3396], ["H", 0.5, 0.8333, 0.3396], ["H", 0.6667, 0.6667, 0.3396], ["H", 0.6667, 0.1667, 0.3396], ["H", 0.8333, 0.5, 0.3396], ["H", 0.0, 0.8333, 0.3396], ["H", 1.0, 0.3333, 0.3396], ["Ga", 0.9997, 0.4889, 0.9967], ["Ga", 0.1667, 0.8293, 0.9979], ["Ga", 0.0051, 0.0069, 0.0042], ["Ga", 0.1699, 0.3339, 0.0011], ["Ga", 0.3482, 0.6673, 0.0006], ["Ga", 0.3337, 0.1622, 0.9966], ["Ga", 0.5048, 0.4994, 0.0046], ["Ga", 0.6721, 0.8423, 0.0018], ["Ga", 0.4997, 0.9944, 0.001], ["Ga", 0.6861, 0.3248, 0.9976], ["Ga", 0.8419, 0.6705, 0.0065], ["Ga", 0.8319, 0.1777, 0.0004], ["N", 0.1722, 0.6613, 0.0107], ["N", 0.331, 0.9958, 0.0121], ["N", 0.1768, 0.1718, 0.0142], ["N", 0.3403, 0.4981, 0.0149], ["N", 0.5056, 0.8347, 0.0165], ["N", 0.5116, 0.3322, 0.0092], ["N", 0.6726, 0.6709, 0.012], ["N", 0.8355, 0.009, 0.0146], ["N", 0.6583, 0.1581, 0.0162], ["N", 0.8399, 0.5032, 0.0129], ["N", 0.0053, 0.8368, 0.0148], ["N", 0.006, 0.3341, 0.0151], ["Ga", 0.1671, 0.6654, 0.0535], ["Ga", 0.3331, 0.9993, 0.0541], ["Ga", 0.1694, 0.1688, 0.0553], ["Ga", 0.3327, 0.4999, 0.056], ["Ga", 0.5003, 0.8343, 0.0564], ["Ga", 0.5013, 0.3304, 0.0542], ["Ga", 0.667, 0.6683, 0.0563], ["Ga", 0.8331, 0.0024, 0.0557], ["Ga", 0.6654, 0.1648, 0.0561], ["Ga", 0.8344, 0.498, 0.0552], ["Ga", 0.0028, 0.835, 0.0563], ["Ga", 0.0005, 0.3336, 0.0555], ["N", 0.0, 0.5, 0.0687], ["N", 0.1667, 0.8333, 0.0687], ["N", 0.0, 0.0, 0.0687], ["N", 0.1667, 0.3333, 0.0687], ["N", 0.3333, 0.6667, 0.0687], ["N", 0.3333, 0.1667, 0.0687], ["N", 0.5, 0.5, 0.0687], ["N", 0.6667, 0.8333, 0.0687], ["N", 0.5, 0.0, 0.0687], ["N", 0.6667, 0.3333, 0.0687], ["N", 0.8333, 0.6667, 0.0687], ["N", 0.8333, 0.1667, 0.0687], ["Ga", 0.0, 0.5, 0.1102], ["Ga", 0.1667, 0.8333, 0.1102], ["Ga", 0.0, 0.0, 0.1102], ["Ga", 0.1667, 0.3333, 0.1102], ["Ga", 0.3333, 0.6667, 0.1102], ["Ga", 0.3333, 0.1667, 0.1102], ["Ga", 0.5, 0.5, 0.1102], ["Ga", 0.6667, 0.8333, 0.1102], ["Ga", 0.5, 0.0, 0.1102], ["Ga", 0.6667, 0.3333, 0.1102], ["Ga", 0.8333, 0.6667, 0.1102], ["Ga", 0.8333, 0.1667, 0.1102], ["N", 0.1667, 0.6667, 0.1238], ["N", 0.3333, 1.0, 0.1238], ["N", 0.1667, 0.1667, 0.1238], ["N", 0.3333, 0.5, 0.1238], ["N", 0.5, 0.8333, 0.1238], ["N", 0.5, 0.3333, 0.1238], ["N", 0.6667, 0.6667, 0.1238], ["N", 0.8333, 1.0, 0.1238], ["N", 0.6667, 0.1667, 0.1238], ["N", 0.8333, 0.5, 0.1238], ["N", 0.0, 0.8333, 0.1238], ["N", 1.0, 0.3333, 0.1238], ["Ga", 0.1667, 0.6667, 0.1653], ["Ga", 0.3333, 1.0, 0.1653], ["Ga", 0.1667, 0.1667, 0.1653], ["Ga", 0.3333, 0.5, 0.1653], ["Ga", 0.5, 0.8333, 0.1653], ["Ga", 0.5, 0.3333, 0.1653], ["Ga", 0.6667, 0.6667, 0.1653], ["Ga", 0.8333, 1.0, 0.1653], ["Ga", 0.6667, 0.1667, 0.1653], ["Ga", 0.8333, 0.5, 0.1653], ["Ga", 0.0, 0.8333, 0.1653], ["Ga", 1.0, 0.3333, 0.1653], ["N", 0.0, 0.5, 0.1789], ["N", 0.1667, 0.8333, 0.1789], ["N", 0.0, 0.0, 0.1789], ["N", 0.1667, 0.3333, 0.1789], ["N", 0.3333, 0.6667, 0.1789], ["N", 0.3333, 0.1667, 0.1789], ["N", 0.5, 0.5, 0.1789], ["N", 0.6667, 0.8333, 0.1789], ["N", 0.5, 0.0, 0.1789], ["N", 0.6667, 0.3333, 0.1789], ["N", 0.8333, 0.6667, 0.1789], ["N", 0.8333, 0.1667, 0.1789], ["Ga", 0.0, 0.5, 0.2204], ["Ga", 0.1667, 0.8333, 0.2204], ["Ga", 0.0, 0.0, 0.2204], ["Ga", 0.1667, 0.3333, 0.2204], ["Ga", 0.3333, 0.6667, 0.2204], ["Ga", 0.3333, 0.1667, 0.2204], ["Ga", 0.5, 0.5, 0.2204], ["Ga", 0.6667, 0.8333, 0.2204], ["Ga", 0.5, 0.0, 0.2204], ["Ga", 0.6667, 0.3333, 0.2204], ["Ga", 0.8333, 0.6667, 0.2204], ["Ga", 0.8333, 0.1667, 0.2204], ["N", 0.1667, 0.6667, 0.234], ["N", 0.3333, 1.0, 0.234], ["N", 0.1667, 0.1667, 0.234], ["N", 0.3333, 0.5, 0.234], ["N", 0.5, 0.8333, 0.234], ["N", 0.5, 0.3333, 0.234], ["N", 0.6667, 0.6667, 0.234], ["N", 0.8333, 1.0, 0.234], ["N", 0.6667, 0.1667, 0.234], ["N", 0.8333, 0.5, 0.234], ["N", 0.0, 0.8333, 0.234], ["N", 1.0, 0.3333, 0.234], ["H", 0.3333, 1.0, 0.2556], ["H", 0.1667, 0.1667, 0.2556], ["H", 0.3333, 0.5, 0.2556], ["H", 0.5, 0.8333, 0.2556], ["H", 0.6667, 0.6667, 0.2556], ["H", 0.6667, 0.1667, 0.2556], ["H", 0.8333, 0.5, 0.2556], ["H", 0.0, 0.8333, 0.2556], ["H", 1.0, 0.3333, 0.2556], ["O", 0.3232, 0.6776, 0.8741], ["O", 0.4918, 0.3832, 0.6775], ["O", 0.0484, 0.7334, 0.7998], ["N", 0.8571, 0.2498, 0.7653], ["O", 0.6528, 0.4088, 0.8776], ["N", 0.3806, 0.5365, 0.6841], ["Si", 0.7497, 0.096, 0.7013], ["N", 0.9783, 0.3036, 0.9228], ["O", 0.7208, 0.0568, 0.9079], ["N", 0.8574, 0.6575, 0.6397], ["Si", 0.27, 0.0445, 0.8675], ["O", 0.8233, 0.822, 0.7445], ["O", 0.998, 0.1088, 0.8209], ["O", 0.5031, 0.1553, 0.6806], ["Si", 0.3273, 0.6519, 0.8405], ["Si", 0.4233, 0.5266, 0.7585], ["Si", 0.5907, 0.535, 0.8104], ["O", 0.9154, 0.8491, 0.8377], ["Si", 0.5387, 0.8393, 0.951], ["O", 0.324, 0.7027, 0.6328], ["O", 0.8431, 0.7894, 0.9342], ["O", 0.4919, 0.3019, 0.9253], ["Si", 0.3797, 0.0754, 0.7558], ["O", 0.2276, 0.8808, 0.6336], ["N", 0.7098, 0.8107, 0.8843], ["Si", 0.5596, 0.3071, 0.852], ["O", 0.6704, 0.8648, 0.7833], ["Si", 0.6242, 0.9034, 0.892], ["O", 0.7688, 0.3937, 0.9242], ["O", 0.6401, 0.8378, 0.631], ["O", 0.0985, 0.3466, 0.7974], ["O", 0.0174, 0.6528, 0.9088], ["Si", 0.3367, 0.6704, 0.9081], ["O", 0.2387, 0.2404, 0.7006], ["O", 0.8611, 0.5001, 0.683], ["O", 0.1371, 0.8727, 0.8758], ["O", 0.6164, 0.1976, 0.8484], ["O", 0.1729, 0.0619, 0.8435], ["O", 0.6426, 0.6495, 0.8368], ["O", 0.3574, 0.9813, 0.8502], ["O", 0.105, 0.7927, 0.9612], ["Si", 0.8846, 0.3705, 0.9408], ["Si", 0.8736, 0.1082, 0.8381], ["O", 0.5999, 0.4045, 0.8235], ["O", 0.5447, 0.1717, 0.7652], ["Si", 0.7581, 0.7127, 0.9051], ["O", 0.5478, 0.9422, 0.8679], ["O", 0.5511, 0.6716, 0.7475], ["Si", 0.5191, 0.2726, 0.6579], ["Si", 0.511, 0.5556, 0.664], ["O", 0.4738, 0.7436, 0.8243], ["O", 0.9571, 0.4731, 0.8051], ["O", 0.892, 0.125, 0.7171], ["O", 0.2205, 0.2599, 0.9235], ["Si", 0.0505, 0.6212, 0.8207], ["Si", 0.1165, 0.86, 0.778], ["O", 0.3706, 0.8727, 0.6788], ["O", 0.1111, 0.2542, 0.7465], ["O", 0.4958, 0.9888, 0.6315], ["O", 0.0116, 0.5285, 0.9544], ["Si", 0.3655, 0.8524, 0.6449], ["Si", 0.3225, 0.1912, 0.9271], ["Si", 0.2666, 0.4518, 0.7994], ["Si", 0.6935, 0.2122, 0.7496], ["Si", 0.0108, 0.7207, 0.8781], ["Si", 0.5171, 0.0321, 0.8445], ["O", 0.6905, 0.9684, 0.6798], ["O", 0.4909, 0.5173, 0.6314], ["Si", 0.831, 0.7482, 0.6667], ["O", 0.1733, 0.3925, 0.9652], ["O", 0.2339, 0.0075, 0.6795], ["O", 0.1042, 0.0323, 0.6301], ["O", 0.7029, 0.6347, 0.7856], ["O", 0.3724, 0.1735, 0.6361], ["Si", 0.8351, 0.4947, 0.6485], ["O", 0.869, 0.9046, 0.6571], ["O", 0.4605, 0.6929, 0.9689], ["N", 0.4316, 0.4666, 0.7926], ["O", 0.4003, 0.2221, 0.8614], ["O", 0.552, 0.9963, 0.8129], ["Si", 0.177, 0.1662, 0.7312], ["Si", 0.3673, 0.3995, 0.7001], ["Si", 0.2227, 0.022, 0.6461], ["O", 0.9512, 0.469, 0.633], ["O", 0.5097, 0.9579, 0.9633], ["O", 0.05, 0.8013, 0.7468], ["Si", 0.7602, 0.9602, 0.6498], ["O", 0.2875, 0.9465, 0.7773], ["Si", 0.875, 0.9412, 0.9442], ["O", 0.8452, 0.2192, 0.822], ["O", 0.3048, 0.1334, 0.9593], ["O", 0.7138, 0.8992, 0.9597], ["O", 0.9936, 0.0158, 0.9668], ["Si", 0.8904, 0.1493, 0.9037], ["O", 0.2867, 0.5378, 0.7688], ["O", 0.7884, 0.2402, 0.685], ["O", 0.8541, 0.6984, 0.8815], ["O", 0.2148, 0.6751, 0.8237], ["O", 0.2842, 0.4923, 0.8333], ["N", 0.5064, 0.7943, 0.9166], ["Si", 0.7582, 0.8028, 0.849], ["O", 0.6664, 0.6626, 0.675], ["Si", 0.9597, 0.8477, 0.7267], ["O", 0.4062, 0.4184, 0.7338], ["Si", 0.1617, 0.363, 0.9316], ["O", 0.9184, 0.7703, 0.6963], ["Si", 0.0421, 0.9917, 0.8233], ["O", 0.2939, 0.1588, 0.7515], ["N", 0.7397, 0.9395, 0.8362], ["Si", 0.8526, 0.382, 0.704], ["O", 0.7413, 0.352, 0.73], ["O", 0.9923, 0.6159, 0.8523], ["O", 0.37, 0.0003, 0.7257], ["O", 0.0573, 0.0125, 0.7232], ["O", 0.2795, 0.0763, 0.9027], ["Si", 0.6069, 0.8856, 0.8125], ["Si", 0.6936, 0.7514, 0.7655], ["O", 0.2568, 0.7228, 0.9296], ["Si", 0.941, 0.3236, 0.797], ["N", 0.8121, 0.295, 0.9724], ["Si", 0.3738, 0.0092, 0.6923], ["O", 0.8431, 0.1119, 0.6345], ["O", 0.933, 0.0411, 0.9171], ["O", 0.6489, 0.0794, 0.7281], ["O", 0.9944, 0.3974, 0.719], ["N", 0.6664, 0.3589, 0.6384], ["O", 0.6512, 0.5611, 0.9185], ["O", 0.0686, 0.966, 0.7906], ["Si", 0.6394, 0.411, 0.9112], ["O", 0.9232, 0.1647, 0.8703], ["Si", 0.9722, 0.2609, 0.7377], ["Si", 0.1014, 0.6865, 0.9378], ["O", 0.2685, 0.5065, 0.9152]]}, "structure_after_r2scan": {"lattice_angstrom": [[9.567, 5.524, 0.0], [-9.567, 5.524, 0.0], [0.0, 0.0, 47.136]], "sites_fractional": [["Ga", 0.9944, 0.4984, 0.596], ["Ga", 0.1696, 0.8346, 0.5937], ["Ga", 0.0082, 0.0022, 0.5957], ["Ga", 0.1698, 0.3376, 0.5891], ["Ga", 0.3356, 0.6722, 0.5952], ["Ga", 0.3411, 0.1724, 0.5937], ["Ga", 0.5058, 0.5053, 0.5938], ["Ga", 0.6658, 0.8327, 0.5933], ["Ga", 0.5047, 0.0005, 0.5937], ["Ga", 0.6678, 0.3347, 0.5982], ["Ga", 0.8355, 0.667, 0.5998], ["Ga", 0.8341, 0.1589, 0.5983], ["N", 0.163, 0.6643, 0.5818], ["N", 0.3359, 0.0038, 0.5806], ["N", 0.1736, 0.1725, 0.5811], ["N", 0.3353, 0.5056, 0.5813], ["N", 0.4998, 0.8333, 0.5794], ["N", 0.504, 0.3361, 0.5814], ["N", 0.6737, 0.6691, 0.5816], ["N", 0.841, 0.9989, 0.5813], ["N", 0.6731, 0.17, 0.5831], ["N", 0.8298, 0.5011, 0.582], ["N", 0.0011, 0.8321, 0.5826], ["N", 0.9985, 0.3307, 0.5829], ["Ga", 0.1656, 0.6659, 0.5405], ["Ga", 0.3338, 0.0002, 0.5397], ["Ga", 0.1672, 0.1659, 0.5394], ["Ga", 0.335, 0.5025, 0.5395], ["Ga", 0.4999, 0.8334, 0.5393], ["Ga", 0.5017, 0.3337, 0.5403], ["Ga", 0.6694, 0.6676, 0.5406], ["Ga", 0.8345, 0.0001, 0.5405], ["Ga", 0.6682, 0.1681, 0.5413], ["Ga", 0.8317, 0.5007, 0.5412], ["Ga", 0.9985, 0.8317, 0.541], ["Ga", 0.9974, 0.3327, 0.5404], ["N", 0.0, 0.5, 0.5266], ["N", 0.1667, 0.8333, 0.5266], ["N", 0.0, 0.0, 0.5266], ["N", 0.1667, 0.3333, 0.5266], ["N", 0.3333, 0.6667, 0.5266], ["N", 0.3333, 0.1667, 0.5266], ["N", 0.5, 0.5, 0.5266], ["N", 0.6667, 0.8333, 0.5266], ["N", 0.5, 0.0, 0.5266], ["N", 0.6667, 0.3333, 0.5266], ["N", 0.8333, 0.6667, 0.5266], ["N", 0.8333, 0.1667, 0.5266], ["Ga", 0.0, 0.5, 0.4851], ["Ga", 0.1667, 0.8333, 0.4851], ["Ga", 0.0, 0.0, 0.4851], ["Ga", 0.1667, 0.3333, 0.4851], ["Ga", 0.3333, 0.6667, 0.4851], ["Ga", 0.3333, 0.1667, 0.4851], ["Ga", 0.5, 0.5, 0.4851], ["Ga", 0.6667, 0.8333, 0.4851], ["Ga", 0.5, 0.0, 0.4851], ["Ga", 0.6667, 0.3333, 0.4851], ["Ga", 0.8333, 0.6667, 0.4851], ["Ga", 0.8333, 0.1667, 0.4851], ["N", 0.1667, 0.6667, 0.4715], ["N", 0.3333, 1.0, 0.4715], ["N", 0.1667, 0.1667, 0.4715], ["N", 0.3333, 0.5, 0.4715], ["N", 0.5, 0.8333, 0.4715], ["N", 0.5, 0.3333, 0.4715], ["N", 0.6667, 0.6667, 0.4715], ["N", 0.8333, 1.0, 0.4715], ["N", 0.6667, 0.1667, 0.4715], ["N", 0.8333, 0.5, 0.4715], ["N", 0.0, 0.8333, 0.4715], ["N", 1.0, 0.3333, 0.4715], ["Ga", 0.1667, 0.6667, 0.43], ["Ga", 0.3333, 1.0, 0.43], ["Ga", 0.1667, 0.1667, 0.43], ["Ga", 0.3333, 0.5, 0.43], ["Ga", 0.5, 0.8333, 0.43], ["Ga", 0.5, 0.3333, 0.43], ["Ga", 0.6667, 0.6667, 0.43], ["Ga", 0.8333, 1.0, 0.43], ["Ga", 0.6667, 0.1667, 0.43], ["Ga", 0.8333, 0.5, 0.43], ["Ga", 0.0, 0.8333, 0.43], ["Ga", 1.0, 0.3333, 0.43], ["N", 0.0, 0.5, 0.4164], ["N", 0.1667, 0.8333, 0.4164], ["N", 0.0, 0.0, 0.4164], ["N", 0.1667, 0.3333, 0.4164], ["N", 0.3333, 0.6667, 0.4164], ["N", 0.3333, 0.1667, 0.4164], ["N", 0.5, 0.5, 0.4164], ["N", 0.6667, 0.8333, 0.4164], ["N", 0.5, 0.0, 0.4164], ["N", 0.6667, 0.3333, 0.4164], ["N", 0.8333, 0.6667, 0.4164], ["N", 0.8333, 0.1667, 0.4164], ["Ga", 0.0, 0.5, 0.3749], ["Ga", 0.1667, 0.8333, 0.3749], ["Ga", 0.0, 0.0, 0.3749], ["Ga", 0.1667, 0.3333, 0.3749], ["Ga", 0.3333, 0.6667, 0.3749], ["Ga", 0.3333, 0.1667, 0.3749], ["Ga", 0.5, 0.5, 0.3749], ["Ga", 0.6667, 0.8333, 0.3749], ["Ga", 0.5, 0.0, 0.3749], ["Ga", 0.6667, 0.3333, 0.3749], ["Ga", 0.8333, 0.6667, 0.3749], ["Ga", 0.8333, 0.1667, 0.3749], ["N", 0.1667, 0.6667, 0.3613], ["N", 0.3333, 1.0, 0.3613], ["N", 0.1667, 0.1667, 0.3613], ["N", 0.3333, 0.5, 0.3613], ["N", 0.5, 0.8333, 0.3613], ["N", 0.5, 0.3333, 0.3613], ["N", 0.6667, 0.6667, 0.3613], ["N", 0.8333, 1.0, 0.3613], ["N", 0.6667, 0.1667, 0.3613], ["N", 0.8333, 0.5, 0.3613], ["N", 0.0, 0.8333, 0.3613], ["N", 1.0, 0.3333, 0.3613], ["H", 0.3333, 1.0, 0.3396], ["H", 0.1667, 0.1667, 0.3396], ["H", 0.3333, 0.5, 0.3396], ["H", 0.5, 0.8333, 0.3396], ["H", 0.6667, 0.6667, 0.3396], ["H", 0.6667, 0.1667, 0.3396], ["H", 0.8333, 0.5, 0.3396], ["H", 0.0, 0.8333, 0.3396], ["H", 1.0, 0.3333, 0.3396], ["Ga", 0.9974, 0.4901, 0.9962], ["Ga", 0.1625, 0.8291, 0.9978], ["Ga", 0.002, 0.0055, 0.0035], ["Ga", 0.1657, 0.3335, 0.0007], ["Ga", 0.3443, 0.6668, 0.0005], ["Ga", 0.3294, 0.1618, 0.9961], ["Ga", 0.5021, 0.5001, 0.0037], ["Ga", 0.6708, 0.8435, 0.001], ["Ga", 0.497, 0.9937, 0.0007], ["Ga", 0.6822, 0.323, 0.997], ["Ga", 0.8425, 0.6722, 0.005], ["Ga", 0.8282, 0.1781, 0.9999], ["N", 0.1696, 0.6619, 0.0108], ["N", 0.3286, 0.996, 0.0119], ["N", 0.1722, 0.1709, 0.0139], ["N", 0.3368, 0.4971, 0.0146], ["N", 0.504, 0.8335, 0.0162], ["N", 0.5083, 0.3321, 0.009], ["N", 0.6714, 0.6713, 0.0117], ["N", 0.8337, 0.01, 0.0142], ["N", 0.6551, 0.157, 0.0164], ["N", 0.8374, 0.503, 0.0125], ["N", 0.0038, 0.837, 0.0155], ["N", 0.0022, 0.335, 0.0149], ["Ga", 0.1665, 0.6654, 0.0534], ["Ga", 0.3326, 0.9992, 0.0538], ["Ga", 0.1685, 0.1684, 0.0549], ["Ga", 0.3322, 0.4996, 0.0557], ["Ga", 0.5003, 0.8343, 0.0561], ["Ga", 0.5011, 0.3304, 0.0537], ["Ga", 0.6671, 0.6684, 0.0557], ["Ga", 0.8329, 0.0027, 0.0552], ["Ga", 0.6651, 0.1646, 0.0559], ["Ga", 0.8342, 0.4985, 0.0548], ["Ga", 0.0023, 0.8348, 0.0562], ["Ga", 0.9999, 0.3337, 0.0552], ["N", 0.0, 0.5, 0.0687], ["N", 0.1667, 0.8333, 0.0687], ["N", 0.0, 0.0, 0.0687], ["N", 0.1667, 0.3333, 0.0687], ["N", 0.3333, 0.6667, 0.0687], ["N", 0.3333, 0.1667, 0.0687], ["N", 0.5, 0.5, 0.0687], ["N", 0.6667, 0.8333, 0.0687], ["N", 0.5, 0.0, 0.0687], ["N", 0.6667, 0.3333, 0.0687], ["N", 0.8333, 0.6667, 0.0687], ["N", 0.8333, 0.1667, 0.0687], ["Ga", 0.0, 0.5, 0.1102], ["Ga", 0.1667, 0.8333, 0.1102], ["Ga", 0.0, 0.0, 0.1102], ["Ga", 0.1667, 0.3333, 0.1102], ["Ga", 0.3333, 0.6667, 0.1102], ["Ga", 0.3333, 0.1667, 0.1102], ["Ga", 0.5, 0.5, 0.1102], ["Ga", 0.6667, 0.8333, 0.1102], ["Ga", 0.5, 0.0, 0.1102], ["Ga", 0.6667, 0.3333, 0.1102], ["Ga", 0.8333, 0.6667, 0.1102], ["Ga", 0.8333, 0.1667, 0.1102], ["N", 0.1667, 0.6667, 0.1238], ["N", 0.3333, 1.0, 0.1238], ["N", 0.1667, 0.1667, 0.1238], ["N", 0.3333, 0.5, 0.1238], ["N", 0.5, 0.8333, 0.1238], ["N", 0.5, 0.3333, 0.1238], ["N", 0.6667, 0.6667, 0.1238], ["N", 0.8333, 1.0, 0.1238], ["N", 0.6667, 0.1667, 0.1238], ["N", 0.8333, 0.5, 0.1238], ["N", 0.0, 0.8333, 0.1238], ["N", 1.0, 0.3333, 0.1238], ["Ga", 0.1667, 0.6667, 0.1653], ["Ga", 0.3333, 1.0, 0.1653], ["Ga", 0.1667, 0.1667, 0.1653], ["Ga", 0.3333, 0.5, 0.1653], ["Ga", 0.5, 0.8333, 0.1653], ["Ga", 0.5, 0.3333, 0.1653], ["Ga", 0.6667, 0.6667, 0.1653], ["Ga", 0.8333, 1.0, 0.1653], ["Ga", 0.6667, 0.1667, 0.1653], ["Ga", 0.8333, 0.5, 0.1653], ["Ga", 0.0, 0.8333, 0.1653], ["Ga", 1.0, 0.3333, 0.1653], ["N", 0.0, 0.5, 0.1789], ["N", 0.1667, 0.8333, 0.1789], ["N", 0.0, 0.0, 0.1789], ["N", 0.1667, 0.3333, 0.1789], ["N", 0.3333, 0.6667, 0.1789], ["N", 0.3333, 0.1667, 0.1789], ["N", 0.5, 0.5, 0.1789], ["N", 0.6667, 0.8333, 0.1789], ["N", 0.5, 0.0, 0.1789], ["N", 0.6667, 0.3333, 0.1789], ["N", 0.8333, 0.6667, 0.1789], ["N", 0.8333, 0.1667, 0.1789], ["Ga", 0.0, 0.5, 0.2204], ["Ga", 0.1667, 0.8333, 0.2204], ["Ga", 0.0, 0.0, 0.2204], ["Ga", 0.1667, 0.3333, 0.2204], ["Ga", 0.3333, 0.6667, 0.2204], ["Ga", 0.3333, 0.1667, 0.2204], ["Ga", 0.5, 0.5, 0.2204], ["Ga", 0.6667, 0.8333, 0.2204], ["Ga", 0.5, 0.0, 0.2204], ["Ga", 0.6667, 0.3333, 0.2204], ["Ga", 0.8333, 0.6667, 0.2204], ["Ga", 0.8333, 0.1667, 0.2204], ["N", 0.1667, 0.6667, 0.234], ["N", 0.3333, 1.0, 0.234], ["N", 0.1667, 0.1667, 0.234], ["N", 0.3333, 0.5, 0.234], ["N", 0.5, 0.8333, 0.234], ["N", 0.5, 0.3333, 0.234], ["N", 0.6667, 0.6667, 0.234], ["N", 0.8333, 1.0, 0.234], ["N", 0.6667, 0.1667, 0.234], ["N", 0.8333, 0.5, 0.234], ["N", 0.0, 0.8333, 0.234], ["N", 1.0, 0.3333, 0.234], ["H", 0.3333, 1.0, 0.2556], ["H", 0.1667, 0.1667, 0.2556], ["H", 0.3333, 0.5, 0.2556], ["H", 0.5, 0.8333, 0.2556], ["H", 0.6667, 0.6667, 0.2556], ["H", 0.6667, 0.1667, 0.2556], ["H", 0.8333, 0.5, 0.2556], ["H", 0.0, 0.8333, 0.2556], ["H", 1.0, 0.3333, 0.2556], ["O", 0.3028, 0.6734, 0.8738], ["O", 0.4812, 0.3756, 0.6775], ["O", 0.0315, 0.7363, 0.8025], ["N", 0.839, 0.239, 0.7657], ["O", 0.6378, 0.3942, 0.8777], ["N", 0.3635, 0.5239, 0.6808], ["Si", 0.7367, 0.087, 0.7015], ["N", 0.9639, 0.3009, 0.9218], ["O", 0.7055, 0.052, 0.9076], ["N", 0.8512, 0.6513, 0.6403], ["Si", 0.2475, 0.038, 0.8677], ["O", 0.8069, 0.8186, 0.7447], ["O", 0.9763, 0.1053, 0.8195], ["O", 0.4925, 0.1484, 0.6812], ["Si", 0.3075, 0.6449, 0.8403], ["Si", 0.4026, 0.5255, 0.7582], ["Si", 0.5695, 0.5307, 0.8099], ["O", 0.8945, 0.8471, 0.8367], ["Si", 0.5255, 0.8345, 0.9504], ["O", 0.3179, 0.6998, 0.6326], ["O", 0.8213, 0.7786, 0.9318], ["O", 0.4767, 0.2924, 0.9253], ["Si", 0.3641, 0.067, 0.7558], ["O", 0.2214, 0.878, 0.6336], ["N", 0.6912, 0.807, 0.883], ["Si", 0.5377, 0.2998, 0.8519], ["O", 0.6484, 0.8564, 0.7831], ["Si", 0.6067, 0.901, 0.8909], ["O", 0.7548, 0.3966, 0.9257], ["O", 0.6356, 0.8331, 0.6306], ["O", 0.0804, 0.3463, 0.7972], ["O", 0.9954, 0.6483, 0.9094], ["Si", 0.3202, 0.67, 0.9076], ["O", 0.2174, 0.2328, 0.7002], ["O", 0.855, 0.4919, 0.6832], ["O", 0.1127, 0.8648, 0.8753], ["O", 0.5913, 0.1899, 0.8462], ["O", 0.1478, 0.0615, 0.8454], ["O", 0.6231, 0.6477, 0.8358], ["O", 0.3316, 0.9743, 0.8492], ["O", 0.0844, 0.7809, 0.9625], ["Si", 0.8715, 0.367, 0.9402], ["Si", 0.8549, 0.1061, 0.8376], ["O", 0.5748, 0.4005, 0.8242], ["O", 0.5294, 0.1639, 0.7648], ["Si", 0.7346, 0.7033, 0.9029], ["O", 0.526, 0.9409, 0.8681], ["O", 0.534, 0.6664, 0.7466], ["Si", 0.5115, 0.2665, 0.6584], ["Si", 0.4999, 0.5388, 0.6638], ["O", 0.454, 0.739, 0.8245], ["O", 0.9363, 0.4719, 0.8034], ["O", 0.8765, 0.1134, 0.7179], ["O", 0.2088, 0.2593, 0.9216], ["Si", 0.031, 0.6148, 0.8207], ["Si", 0.1004, 0.8566, 0.7792], ["O", 0.3602, 0.8669, 0.679], ["O", 0.0937, 0.2405, 0.7475], ["O", 0.4892, 0.9838, 0.6318], ["O", 0.0029, 0.5233, 0.9542], ["Si", 0.3582, 0.8481, 0.6452], ["Si", 0.3065, 0.1864, 0.9264], ["Si", 0.2483, 0.4505, 0.7992], ["Si", 0.6779, 0.2033, 0.7495], ["Si", 0.9893, 0.7117, 0.8778], ["Si", 0.4917, 0.0244, 0.8436], ["O", 0.6796, 0.961, 0.6795], ["O", 0.4859, 0.504, 0.6309], ["Si", 0.8199, 0.7388, 0.6675], ["O", 0.1569, 0.379, 0.9646], ["O", 0.2247, 0.0032, 0.6797], ["O", 0.0964, 0.0287, 0.6305], ["O", 0.6826, 0.6273, 0.785], ["O", 0.3661, 0.1679, 0.6361], ["Si", 0.8282, 0.4877, 0.649], ["O", 0.8601, 0.8959, 0.6578], ["O", 0.4453, 0.6875, 0.968], ["N", 0.4119, 0.4644, 0.7919], ["O", 0.3799, 0.2161, 0.8625], ["O", 0.526, 0.9877, 0.812], ["Si", 0.161, 0.1568, 0.7312], ["Si", 0.3426, 0.393, 0.6999], ["Si", 0.215, 0.0182, 0.6464], ["O", 0.9422, 0.4614, 0.6327], ["O", 0.4989, 0.9541, 0.9632], ["O", 0.03, 0.7917, 0.7486], ["Si", 0.7538, 0.9536, 0.6502], ["O", 0.271, 0.9409, 0.7776], ["Si", 0.8592, 0.929, 0.9433], ["O", 0.8299, 0.2226, 0.823], ["O", 0.2862, 0.1328, 0.9593], ["O", 0.7007, 0.8925, 0.9594], ["O", 0.9743, 0.982, 0.9667], ["Si", 0.875, 0.1436, 0.9033], ["O", 0.268, 0.5389, 0.7688], ["O", 0.7779, 0.2316, 0.685], ["O", 0.8306, 0.685, 0.8799], ["O", 0.1943, 0.6628, 0.8225], ["O", 0.2676, 0.4861, 0.8334], ["N", 0.4907, 0.791, 0.9161], ["Si", 0.7378, 0.8017, 0.8475], ["O", 0.6541, 0.6519, 0.6746], ["Si", 0.9433, 0.8386, 0.7277], ["O", 0.3776, 0.415, 0.7334], ["Si", 0.147, 0.3589, 0.9307], ["O", 0.9026, 0.7576, 0.6975], ["Si", 0.0237, 0.9911, 0.8233], ["O", 0.2837, 0.1544, 0.7501], ["N", 0.7179, 0.9389, 0.8356], ["Si", 0.8423, 0.3725, 0.7044], ["O", 0.7277, 0.3427, 0.7295], ["O", 0.9771, 0.6045, 0.853], ["O", 0.3543, 0.9883, 0.7261], ["O", 0.045, 0.002, 0.7227], ["O", 0.2597, 0.0655, 0.9032], ["Si", 0.5848, 0.8805, 0.8119], ["Si", 0.6748, 0.7453, 0.7651], ["O", 0.2409, 0.7265, 0.9285], ["Si", 0.9223, 0.3212, 0.7969], ["N", 0.8006, 0.2873, 0.9716], ["Si", 0.3627, 0.0023, 0.6929], ["O", 0.8377, 0.1045, 0.6345], ["O", 0.9205, 0.0406, 0.9184], ["O", 0.6332, 0.071, 0.7276], ["O", 0.982, 0.3857, 0.7197], ["N", 0.6593, 0.3522, 0.6388], ["O", 0.625, 0.5521, 0.9163], ["O", 0.0584, 0.9685, 0.791], ["Si", 0.6223, 0.4044, 0.9109], ["O", 0.908, 0.1555, 0.8701], ["Si", 0.9558, 0.2484, 0.7388], ["Si", 0.0845, 0.6822, 0.9375], ["O", 0.2509, 0.5074, 0.9159]]}, "definitions": "The barrier for holes is the channel's valence edge less the insulator's, and that for electrons is the insulator's conduction edge less the channel's. By our own rule, the glass's valence edge passes over one filled level for every 20 anions, which in oxides usually puts it 0.2 to 0.7 eV under the highest, and with nitrogen can put it further. Its conduction edge passes over up to as many empty levels that are spread over fewer than ten atoms.", "run_times": ["r²SCAN and HSE06 on the channel's crystal (4 atoms): 11 s on 16 vCPUs (Intel Xeon).", "melt, quench and vibrations of the glass with PET-MAD, 6 runs (119 atoms): 1,652 to 2,579 s each on 4 vCPUs (AMD EPYC).", "r²SCAN relaxation of the glass in the DFT code, 6 runs (119 atoms): 101 to 241 s each on 16 vCPUs (AMD EPYC, Intel Xeon).", "levels of the glass in the DFT code, once with HSE06 and twice with dielectric-dependent PBE0, 6 runs (119 atoms): 208 to 285 s each on 16 vCPUs (AMD EPYC).", "melt and quench of the insulator on the channel with PET-MAD, 10 runs (301 atoms): 789 to 1,526 s each on 16 vCPUs (AMD EPYC, Intel Xeon).", "r²SCAN relaxation of the stack in the DFT code, 10 runs (391 atoms): 359 to 948 s each on 16 vCPUs (AMD EPYC, Intel Xeon)."]}